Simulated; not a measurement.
{"material": "amorphous Ta₀.₈La₀.₂O₁.₉₇N₀.₂₂ on monolayer WSe₂", "family": "amorphous insulators on monolayer channels", "design": {"channel": "WSe2", "host": "Ta", "guest": "La", "share": 0.2, "nitrogen": 0.1}, "what": "one cell of amorphous Ta₀.₈La₀.₂O₁.₉₇N₀.₂₂", "formula": "La6Ta24N6O60", "method": "Quenched from the melt with the learned potential PET-MAD, which also gave the vibrations, and relaxed with its cell in r²SCAN (our DFT code). The gap with vibrations is from one snapshot, so its difference from the gap at rest is noisy. A gap is at Γ. It passes over one filled level for every 20 anions, and up to as many empty ones that are spread over fewer than ten atoms. The optical permittivity is from r²SCAN in VASP.", "check_against_measurements": {"summary": "This method failed its check, against 20 barriers for holes by photoemission on MoS₂ and WS₂ of one or more layers. A change of insulator was 1.31 eV off (root mean square), where 0.5 was allowed and predicting no change gives 1.28. The values were 1.0 eV off, and the worst, one each of TiO₂ and ZnO, 2.5 eV. Three changes of channel on silica were 0.95 eV off, against 0.57. Six conduction edges by internal photoemission were from 0.4 eV too low to 1.4 eV too high. These figures are from before hydrogen was tethered to the anions in the melt. The channel's gap, which the barrier for electrons subtracts, is unchecked, as are the density, the permittivity and the bonds.", "properties": {}}, "caveats": ["By our own rule, a cell is partly crystallised if its cations' strongest Bragg peak is over half a perfect crystal's. Glassy ones have 0.15 to 0.4 of it, and some lie between.", "The hybrid's gaps of these glasses can miss those of real films by about 2 eV either way. Silica's is 9.9 eV against a measured 8.9 (Afanas'ev and Stesmans, 2000)."], "quench_ps": 14.4, "partly_crystallised": false, "density_g_cm3": 7.07, "optical_permittivity_zz": 4.234, "gap_ev": {"r2scan": 3.686, "hse06": 4.609, "dielectric_dependent_pbe0": 5.251, "dielectric_dependent_pbe0_with_vibrations": 4.834}, "cations": {"La": {"anions_around": 6.333, "median_bond_angstrom": 2.502}, "Ta": {"anions_around": 5.542, "median_bond_angstrom": 1.978}}, "largest_force_left_ev_angstrom": 0.039, "structure_from_learned_potential": {"lattice_angstrom": [[11.344, 0.0, 0.0], [0.0, 11.344, 0.0], [0.0, 0.0, 11.344]], "sites_fractional": [["Ta", 0.7638, 0.9489, 0.1511], ["Ta", 0.9243, 0.1506, 0.3487], ["O", 0.1577, 0.6733, 0.1684], ["La", 0.6586, 0.1003, 0.5357], ["O", 0.0159, 0.3461, 0.6464], ["N", 0.4348, 0.1792, 0.857], ["O", 0.3224, 0.7773, 0.5522], ["Ta", 0.5687, 0.5499, 0.6351], ["O", 0.9074, 0.8592, 0.1781], ["O", 0.6392, 0.6895, 0.5512], ["O", 0.7754, 0.2637, 0.7411], ["O", 0.991, 0.2312, 0.2296], ["Ta", 0.1301, 0.3213, 0.5141], ["O", 0.1, 0.8453, 0.4813], ["O", 0.4597, 0.3155, 0.3917], ["O", 0.0154, 0.009, 0.3615], ["O", 0.1357, 0.8768, 0.0295], ["O", 0.6085, 0.9426, 0.2134], ["O", 0.1132, 0.6201, 0.6267], ["O", 0.1554, 0.1094, 0.9289], ["La", 0.105, 0.8495, 0.2752], ["O", 0.3498, 0.4523, 0.9964], ["Ta", 0.8578, 0.6868, 0.1512], ["O", 0.3278, 0.6123, 0.7203], ["Ta", 0.6514, 0.7815, 0.4167], ["O", 0.3696, 0.5648, 0.2524], ["Ta", 0.3794, 0.9206, 0.4732], ["O", 0.4155, 0.0003, 0.0749], ["O", 0.8115, 0.2332, 0.4458], ["O", 0.4396, 0.5554, 0.512], ["La", 0.4026, 0.8145, 0.7566], ["Ta", 0.9032, 0.3624, 0.7654], ["Ta", 0.1429, 0.7071, 0.0021], ["Ta", 0.3884, 0.2844, 0.7316], ["N", 0.527, 0.4378, 0.1639], ["O", 0.7594, 0.0394, 0.0205], ["O", 0.2388, 0.4464, 0.5526], ["Ta", 0.1217, 0.9559, 0.865], ["O", 0.6932, 0.3171, 0.9844], ["O", 0.4792, 0.2036, 0.6007], ["O", 0.7131, 0.0109, 0.7221], ["Ta", 0.2719, 0.6091, 0.5464], ["Ta", 0.0846, 0.9948, 0.5346], ["Ta", 0.8508, 0.9162, 0.7319], ["N", 0.9456, 0.6045, 0.2744], ["O", 0.234, 0.2634, 0.3905], ["O", 0.1327, 0.9785, 0.6993], ["Ta", 0.3627, 0.1858, 0.4682], ["O", 0.7137, 0.9193, 0.4666], ["O", 0.7659, 0.358, 0.2344], ["O", 0.4702, 0.0661, 0.4058], ["O", 0.495, 0.8172, 0.3684], ["O", 0.48, 0.9378, 0.6026], ["Ta", 0.6865, 0.419, 0.109], ["Ta", 0.4228, 0.5749, 0.0847], ["O", 0.4504, 0.7488, 0.1328], ["N", 0.309, 0.6683, 0.9659], ["O", 0.5641, 0.5993, 0.9965], ["O", 0.6956, 0.4625, 0.5975], ["O", 0.9193, 0.9937, 0.5982], ["O", 0.1954, 0.6299, 0.3991], ["La", 0.8112, 0.4446, 0.4135], ["O", 0.5425, 0.8556, 0.9037], ["Ta", 0.6442, 0.7362, 0.9187], ["Ta", 0.0998, 0.5426, 0.2843], ["O", 0.2909, 0.2085, 0.078], ["O", 0.9477, 0.9771, 0.8501], ["O", 0.1001, 0.781, 0.8341], ["O", 0.9657, 0.3155, 0.9033], ["O", 0.9686, 0.6868, 0.0295], ["N", 0.2584, 0.037, 0.4932], ["O", 0.7244, 0.7881, 0.0645], ["O", 0.6287, 0.527, 0.3684], ["O", 0.7445, 0.7315, 0.2932], ["O", 0.9255, 0.7698, 0.6766], ["Ta", 0.4845, 0.4657, 0.3272], ["La", 0.0996, 0.2793, 0.0592], ["La", 0.6639, 0.1512, 0.8778], ["O", 0.0453, 0.4248, 0.4088], ["O", 0.4868, 0.418, 0.7225], ["O", 0.3104, 0.9052, 0.2921], ["O", 0.7755, 0.5573, 0.0812], ["O", 0.2596, 0.3637, 0.8042], ["N", 0.1137, 0.5641, 0.8817], ["O", 0.5755, 0.6515, 0.7709], ["Ta", 0.3317, 0.1001, 0.9677], ["Ta", 0.449, 0.8923, 0.1982], ["O", 0.2645, 0.2349, 0.6133], ["Ta", 0.274, 0.5278, 0.8595], ["O", 0.1367, 0.4386, 0.1689], ["Ta", 0.0159, 0.6503, 0.749], ["O", 0.7694, 0.7927, 0.8282], ["O", 0.8056, 0.0629, 0.2674], ["O", 0.2956, 0.9499, 0.8666], ["O", 0.0413, 0.1743, 0.4919], ["O", 0.8926, 0.5324, 0.7631]]}, "structure_after_r2scan": {"lattice_angstrom": [[11.393, 0.047, -0.081], [0.047, 11.648, 0.298], [-0.081, 0.298, 11.018]], "sites_fractional": [["Ta", 0.7576, 0.9379, 0.1466], ["Ta", 0.9159, 0.1423, 0.3403], ["O", 0.1805, 0.6761, 0.1639], ["La", 0.6478, 0.0828, 0.5233], ["O", 0.9968, 0.3584, 0.6215], ["N", 0.4355, 0.1833, 0.8568], ["O", 0.3096, 0.775, 0.5555], ["Ta", 0.6112, 0.5234, 0.6246], ["O", 0.906, 0.8552, 0.1727], ["O", 0.6431, 0.6654, 0.5265], ["O", 0.7855, 0.2843, 0.775], ["O", 0.9643, 0.2343, 0.2158], ["Ta", 0.1278, 0.3183, 0.5088], ["O", 0.0866, 0.851, 0.4954], ["O", 0.4424, 0.2978, 0.373], ["O", 0.0277, 0.0155, 0.3476], ["O", 0.1374, 0.8785, 0.032], ["O", 0.6135, 0.909, 0.2334], ["O", 0.1109, 0.6223, 0.6274], ["O", 0.158, 0.1114, 0.9332], ["La", 0.0957, 0.8329, 0.2857], ["O", 0.3444, 0.4533, 0.0186], ["Ta", 0.8654, 0.6924, 0.1323], ["O", 0.3349, 0.6042, 0.721], ["Ta", 0.6545, 0.7792, 0.4031], ["O", 0.3301, 0.5201, 0.2637], ["Ta", 0.3739, 0.9127, 0.48], ["O", 0.4281, 0.9931, 0.0754], ["O", 0.7976, 0.2229, 0.4289], ["O", 0.4268, 0.5587, 0.4971], ["La", 0.3788, 0.8065, 0.7717], ["Ta", 0.9079, 0.3874, 0.7594], ["Ta", 0.1572, 0.7154, 0.9971], ["Ta", 0.393, 0.2846, 0.7217], ["N", 0.5398, 0.4895, 0.2101], ["O", 0.7422, 0.0415, 0.0204], ["O", 0.2295, 0.4472, 0.5431], ["Ta", 0.12, 0.9665, 0.8685], ["O", 0.6608, 0.3379, 0.0131], ["O", 0.4709, 0.1898, 0.5929], ["O", 0.7145, 0.036, 0.7231], ["Ta", 0.2691, 0.6065, 0.5458], ["Ta", 0.0768, 0.0003, 0.5307], ["Ta", 0.8446, 0.9287, 0.733], ["N", 0.9697, 0.6251, 0.2579], ["O", 0.2228, 0.2568, 0.3831], ["O", 0.1212, 0.0066, 0.7007], ["Ta", 0.3509, 0.1712, 0.4634], ["O", 0.7171, 0.8987, 0.4798], ["O", 0.7791, 0.4436, 0.2203], ["O", 0.4602, 0.0563, 0.3988], ["O", 0.4882, 0.813, 0.3831], ["O", 0.4734, 0.9281, 0.6116], ["Ta", 0.6702, 0.4687, 0.0959], ["Ta", 0.4072, 0.5734, 0.109], ["O", 0.436, 0.7376, 0.1549], ["N", 0.3213, 0.6698, 0.9611], ["O", 0.5544, 0.5859, 0.0073], ["O", 0.761, 0.4667, 0.6303], ["O", 0.9095, 0.0015, 0.588], ["O", 0.1889, 0.6439, 0.3976], ["La", 0.8256, 0.4273, 0.419], ["O", 0.5323, 0.8044, 0.9034], ["Ta", 0.6568, 0.7088, 0.9075], ["Ta", 0.1135, 0.543, 0.2732], ["O", 0.2965, 0.1963, 0.0865], ["O", 0.9453, 0.9721, 0.8579], ["O", 0.1344, 0.7948, 0.8221], ["O", 0.998, 0.337, 0.8883], ["O", 0.9779, 0.7043, 0.0115], ["N", 0.2538, 0.0313, 0.4964], ["O", 0.7267, 0.7962, 0.0538], ["O", 0.6149, 0.4497, 0.4548], ["O", 0.7473, 0.7132, 0.2871], ["O", 0.9331, 0.7895, 0.6913], ["Ta", 0.4666, 0.4529, 0.3625], ["La", 0.1079, 0.2794, 0.0644], ["La", 0.662, 0.1802, 0.8868], ["O", 0.0499, 0.423, 0.3907], ["O", 0.5132, 0.3966, 0.6974], ["O", 0.3039, 0.8992, 0.2924], ["O", 0.7725, 0.591, 0.0221], ["O", 0.2799, 0.3756, 0.7977], ["N", 0.1237, 0.5767, 0.8898], ["O", 0.6164, 0.6109, 0.7681], ["Ta", 0.3353, 0.0978, 0.9701], ["Ta", 0.4438, 0.8813, 0.207], ["O", 0.2596, 0.236, 0.6116], ["Ta", 0.2785, 0.5281, 0.8684], ["O", 0.119, 0.4499, 0.1453], ["Ta", 0.0255, 0.6665, 0.754], ["O", 0.7488, 0.8064, 0.8077], ["O", 0.8023, 0.0443, 0.2691], ["O", 0.2965, 0.9613, 0.8684], ["O", 0.0312, 0.1783, 0.4846], ["O", 0.9095, 0.5521, 0.7786]]}, "run_times": ["r²SCAN and HSE06 on the channel in our DFT code, 2 runs (3 to 12 atoms): 24 to 45 s each on 16 vCPUs (AMD EPYC, Intel Xeon).", "melt, quench and vibrations of the glass with PET-MAD, 6 runs (96 atoms): 2,032 to 2,554 s each on 4 vCPUs (AMD EPYC).", "r²SCAN relaxation of the glass in our DFT code, 6 runs (96 atoms): 201 to 747 s each on 16 vCPUs (AMD EPYC, Intel Xeon).", "levels of the glass in our DFT code, once with HSE06 and twice with dielectric-dependent PBE0, 6 runs (96 atoms): 239 to 379 s each on 16 vCPUs (AMD EPYC, Intel Xeon).", "melt and quench of the film with PET-MAD, 16 runs (127 atoms): 1,803 to 2,802 s each on 4 vCPUs (AMD EPYC).", "relaxation of the sheet on the film with PET-MAD and D3, 16 runs (163 atoms): 360 to 1,049 s each on 4 vCPUs (AMD EPYC).", "r²SCAN+rVV10 relaxation of the stack in our DFT code, 16 runs (163 atoms): 88 to 225 s each on 16 vCPUs (AMD EPYC, Intel Xeon)."]}